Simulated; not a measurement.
{"formula": "InP", "crystal": "InP", "space_group": "F-43m", "property": "how much a point defect lowers the lattice thermal conductivity", "of": {"defect": "Zr on In's site", "site": "4a (0, 0, 0)", "charge": 1, "unpaired_electrons": 0, "guest's_distance_from_that_site_in_r²SCAN_Å": 0.01, "masses_amu": {"Zr": 91.2, "In": 114.8}, "1e20_per_cm3_as_percent_of_the_atoms": 0.26}, "series": ["Defects on In's site in InP, at a charge of +1, as scatterers of heat", "Zr on In's site in InP, at each charge, as a scatterer of heat", "Zr on In's site in different crystals, at a charge of +1, as a scatterer of heat"], "method": {"programs": "VASP 6.6.1 for the forces, phono3py 4.13 for three-phonon scattering and the Boltzmann equation, FourPhonon 1.3 for four-phonon scattering, and our own scripts for the sum over the three lowest branches, isotope scattering (by Tamura's formula), relaxations, force constants and T-matrix", "steps": ["The defect's spin and starting structure were taken from a separate search of ours in VASP, among several structures. By that search's energies in r²SCAN+rVV10, set against HSE06's band edges, this is its stable charge for Fermi levels from 0 to 1.36 eV above the valence-band top, in a gap of 1.42 eV.", "It was relaxed in r²SCAN in supercells of 64 and 216 sites, and from r²SCAN's structure in HSE06 and in PBEsol in 64, each at that method's own lattice constants, in a uniform background charge. Since one k-point can distort a defect in the small supercell, r²SCAN relaxed it there with 4 symmetric ones, and the force that one alone then leaves was taken out of the other two methods' relaxations. Its distances and stretching constants are given for the large supercell in r²SCAN, and for the small one in the other two.", "In each of those, force constants were calculated for the guest and its first neighbours, and for any far-moved or spin-bearing atoms and their neighbours, by moves of ±0.02 Å, with symmetry used for equivalent atoms. In r²SCAN's small supercell that was done for the nearest 17 atoms, out to about the second neighbours, and every method takes the outer ones' part from there. HSE06 and PBEsol take the change from the small supercell to the large one from r²SCAN. Further out, to about 12 Å, the change in the force constants comes from the defect's strain and the pure crystal's third-order constants.", "Each phonon's rate of scattering is the T-matrix's, which holds to all orders for one defect in an endless crystal (after Mingo and others, 2010). It's averaged over the defect's orientations, multiplied by the concentration, and added to the phonon's other rates. A rate that is given for a frequency is a weighted mean over the phonons within about 12% of it, each scaled to it as the fourth power (or within about 20% and as the square, for the pure crystal's). So near a sharp resonance it can be far from the rate at that very frequency. Mass and bonds interfere, so their separate parts don't add up to the whole. A resonance here is a frequency at which one scattering channel's phase shift rises through an odd multiple of π/2, where that channel scatters as strongly as it can. It may be sharp or very broad, and is counted only if the shift goes on by at least 0.1π before it falls back. The shifts are found with the crystal's spectrum smoothed over about 0.2% of its highest frequency, so a resonance that needs a sharper feature of that spectrum, such as a flat band's edge, isn't counted. In 200 tests on coarser grids of frequencies and wavevectors, 96% gave the same result within 3%. In the others the lowest resonance moved by up to 60%, or was found on only one grid.", "The pure crystal was relaxed in each method, at 0 K and with no thermal expansion. HSE06's was relaxed in r²SCAN with the hybrid's change in the forces and stress added, as found in a supercell of 64 atoms.", "Its harmonic force constants come from moving each atom by ±0.02 Å, in r²SCAN in a supercell of 216 atoms. HSE06's and PBEsol's are those, plus the method's own difference from r²SCAN in 64 atoms. Each supercell has one k-point, away from Γ, and a cutoff of 420 eV. The host's In has its d shell in the PAW core. The dipoles' long-range part has VASP's Born charges in PBEsol, and the electronic permittivity in r²SCAN from our DFT code. It's multiplied by 1.01 in HSE06 and 0.87 in PBEsol, as fitted to their distant force constants.", "Its third- and fourth-order constants were fitted to the forces in small, randomly shaken supercells, in r²SCAN and in PBEsol. HSE06 has no fit of its own. It takes r²SCAN's, with the third order multiplied by 1.04, the ratio of the two methods' cubic forces in one shaken supercell.", "The conductivity is the lattice's alone, with three-phonon, four-phonon and natural isotope scattering, and is a mean over directions unless one is named. Relaxation times were summed over a mesh of 29,791 wavevectors, except in the three lowest branches, which our own script summed over 6,000 distinct ones that crowd towards Γ. There the three- and four-phonon rates are interpolated, with the three-phonon ones near Γ calculated on meshes two and four times as fine. For longer waves than were calculated, both are taken to fall as the square of the frequency. What the full solution of the Boltzmann equation adds to the relaxation times' result was taken from a mesh of 9,261 wavevectors, and the tunnelling between branches was added."], "known_error": "This method missed our pass mark against measurements at 300 K. For 11 impurities that give few free carriers, r²SCAN's added thermal resistivity is typically off by a factor of 1.6, either way, where the mark was 1.5. The worst three are off by 2.5 to 3, and the conductivity itself typically by 22%. Of 21 pairs of their samples that differ clearly, 15 are in the right order. A twelfth impurity gave no result. It's much worse for dopants that give free carriers. For five in Si, 3C-SiC and GaN, the measured added resistivity is typically four times r²SCAN's, and can be far more, probably because the carriers' own scattering is left out. So these values aren't those of a crystal with that many free carriers. The change in the force constants is cut off beyond the nearest atoms, in every method alike. Against r²SCAN's own forces for a frozen sound wave, on ten dopants, that put the bonds' part of the scattering off by about 10% in the middle of the acoustic band, and by a typical factor of 1.5 (2.7 at worst) at the lowest frequencies tested, either way. Against published calculations of 12 defects, r²SCAN's added resistivity is within 40% for nine. For three shallow dopants it's about two to four times smaller than theirs, which we haven't explained."}, "results": {"r²SCAN": {"mean_conductivity_at_300_K_without_free_carriers_W_per_m_K": {"pure": 63.4, "1e17 per cm³": 63.3, "1e18 per cm³": 62.3, "1e19 per cm³": 54.3, "1e20 per cm³": 30.9, "1e21 per cm³": 13.3}, "defects_per_cm3_that_lower_it_by": {"a tenth": 6.4e+18, "half": 9.3e+19}, "with_1e20_defects_per_cm3": {"fall_at_300_K_percent": 51, "added_thermal_resistivity_at_300_K_m_K_per_kW": 17, "conductivity_at_300_K_with_part_of_the_scattering_W_per_m_K": {"the change of mass alone": 55.4, "the change of the bonds alone": 32.5}, "other_conductivities_W_per_m_K": {"at 200 K": {"pure": 114, "with_defects": 43.3}, "at 400 K": {"pure": 41.8, "with_defects": 24.2}, "at 600 K": {"pure": 23.1, "with_defects": 16.4}, "with boundaries that limit free paths to 20 nm, at 300 K": {"pure": 5.05, "with_defects": 4.15}, "with boundaries that limit free paths to 100 nm, at 300 K": {"pure": 14.2, "with_defects": 9.61}, "with boundaries that limit free paths to 1000 nm, at 300 K": {"pure": 36.9, "with_defects": 19.4}}, "below_which_half_of_the_heat_is_carried_by_relaxation_times_at_300_K": {"frequency_THz": {"pure": 1.5}, "free_path_nm": {"pure": 620}}, "mean_scattering_rates_of_phonons_at_300_K_per_ns": {"0.5 THz": {"by_the_defects": 0.063, "by_their_mass_alone": 0.0022, "by_their_bonds_alone": 0.061, "in_the_pure_crystal": 1.2}, "1 THz": {"by_the_defects": 1.5, "by_their_mass_alone": 0.047, "by_their_bonds_alone": 1.5, "in_the_pure_crystal": 5.0}, "1.5 THz": {"by_the_defects": 13, "by_their_mass_alone": 0.47, "by_their_bonds_alone": 13, "in_the_pure_crystal": 5.9}, "2 THz": {"by_the_defects": 34, "by_their_mass_alone": 3.9, "by_their_bonds_alone": 31, "in_the_pure_crystal": 20}}}, "lowest_resonance": "none up to 3.2 THz, below which over 90% of the pure crystal's heat is carried", "the_guest's_neighbours": [{"to": "4 P", "distance_Å": 2.54, "stretching_constant_eV_per_Å2": 7.5}], "In's_neighbours_in_the_pure_crystal": [{"to": "4 P", "distance_Å": 2.58, "stretching_constant_eV_per_Å2": 5.6}], "principal_stiffnesses_against_moving_that_atom_alone_eV_per_Å2": {"Zr": [12.9, 12.9, 12.9], "In in the pure crystal": [9.1, 9.1, 9.1]}}, "HSE06": {"mean_conductivity_at_300_K_without_free_carriers_W_per_m_K": {"pure": 70.2, "1e17 per cm³": 70.0, "1e18 per cm³": 68.8, "1e19 per cm³": 59.3, "1e20 per cm³": 33.2, "1e21 per cm³": 13.8}, "defects_per_cm3_that_lower_it_by": {"a tenth": 5.8e+18, "half": 8.5e+19}, "with_1e20_defects_per_cm3": {"fall_at_300_K_percent": 53, "added_thermal_resistivity_at_300_K_m_K_per_kW": 16, "conductivity_at_300_K_with_part_of_the_scattering_W_per_m_K": {"the change of mass alone": 61.4, "the change of the bonds alone": 34.7}, "other_conductivities_W_per_m_K": {"at 200 K": {"pure": 124, "with_defects": 46.1}, "at 400 K": {"pure": 46.4, "with_defects": 26.0}, "at 600 K": {"pure": 26.5, "with_defects": 18.0}, "with boundaries that limit free paths to 20 nm, at 300 K": {"pure": 5.17, "with_defects": 4.26}, "with boundaries that limit free paths to 100 nm, at 300 K": {"pure": 14.8, "with_defects": 10.0}, "with boundaries that limit free paths to 1000 nm, at 300 K": {"pure": 39.8, "with_defects": 20.5}}, "below_which_half_of_the_heat_is_carried_by_relaxation_times_at_300_K": {"frequency_THz": {"pure": 1.6}, "free_path_nm": {"pure": 690}}, "mean_scattering_rates_of_phonons_at_300_K_per_ns": {"0.5 THz": {"by_the_defects": 0.061, "by_their_mass_alone": 0.0019, "by_their_bonds_alone": 0.059, "in_the_pure_crystal": 1.1}, "1 THz": {"by_the_defects": 1.4, "by_their_mass_alone": 0.041, "by_their_bonds_alone": 1.4, "in_the_pure_crystal": 4.9}, "1.5 THz": {"by_the_defects": 11, "by_their_mass_alone": 0.36, "by_their_bonds_alone": 11, "in_the_pure_crystal": 4.6}, "2 THz": {"by_the_defects": 33, "by_their_mass_alone": 3.0, "by_their_bonds_alone": 31, "in_the_pure_crystal": 17}}}, "lowest_resonance": "none up to 3.5 THz, below which over 90% of the pure crystal's heat is carried", "the_guest's_neighbours": [{"to": "4 P", "distance_Å": 2.54, "stretching_constant_eV_per_Å2": 7.5}], "In's_neighbours_in_the_pure_crystal": [{"to": "4 P", "distance_Å": 2.56, "stretching_constant_eV_per_Å2": 5.8}], "principal_stiffnesses_against_moving_that_atom_alone_eV_per_Å2": {"Zr": [13.1, 13.1, 13.1], "In in the pure crystal": [9.4, 9.4, 9.4]}}, "PBEsol": {"mean_conductivity_at_300_K_without_free_carriers_W_per_m_K": {"pure": 52.4, "1e17 per cm³": 52.3, "1e18 per cm³": 51.1, "1e19 per cm³": 43.0, "1e20 per cm³": 23.9, "1e21 per cm³": 10.7}, "defects_per_cm3_that_lower_it_by": {"a tenth": 4.7e+18, "half": 7.5e+19}, "with_1e20_defects_per_cm3": {"fall_at_300_K_percent": 54, "added_thermal_resistivity_at_300_K_m_K_per_kW": 23, "conductivity_at_300_K_with_part_of_the_scattering_W_per_m_K": {"the change of mass alone": 46.4, "the change of the bonds alone": 24.7}, "other_conductivities_W_per_m_K": {"at 200 K": {"pure": 97.6, "with_defects": 33.8}, "at 400 K": {"pure": 34.2, "with_defects": 18.6}, "at 600 K": {"pure": 18.5, "with_defects": 12.6}, "with boundaries that limit free paths to 20 nm, at 300 K": {"pure": 4.65, "with_defects": 3.68}, "with boundaries that limit free paths to 100 nm, at 300 K": {"pure": 12.4, "with_defects": 7.81}, "with boundaries that limit free paths to 1000 nm, at 300 K": {"pure": 30.6, "with_defects": 14.6}}, "below_which_half_of_the_heat_is_carried_by_relaxation_times_at_300_K": {"frequency_THz": {"pure": 1.4}, "free_path_nm": {"pure": 630}}, "mean_scattering_rates_of_phonons_at_300_K_per_ns": {"0.5 THz": {"by_the_defects": 0.12, "by_their_mass_alone": 0.0026, "by_their_bonds_alone": 0.11, "in_the_pure_crystal": 1.5}, "1 THz": {"by_the_defects": 3.3, "by_their_mass_alone": 0.059, "by_their_bonds_alone": 3.3, "in_the_pure_crystal": 4.5}, "1.5 THz": {"by_the_defects": 35, "by_their_mass_alone": 0.72, "by_their_bonds_alone": 35, "in_the_pure_crystal": 9.6}, "2 THz": {"by_the_defects": 51, "by_their_mass_alone": 5.2, "by_their_bonds_alone": 46, "in_the_pure_crystal": 27}}}, "lowest_resonance": "none up to 2.9 THz, below which over 90% of the pure crystal's heat is carried", "the_guest's_neighbours": [{"to": "4 P", "distance_Å": 2.53, "stretching_constant_eV_per_Å2": 7.5}], "In's_neighbours_in_the_pure_crystal": [{"to": "4 P", "distance_Å": 2.57, "stretching_constant_eV_per_Å2": 5.6}], "principal_stiffnesses_against_moving_that_atom_alone_eV_per_Å2": {"Zr": [12.7, 12.7, 12.7], "In in the pure crystal": [8.9, 8.9, 8.9]}}}, "agreement": "At 300 K, 1e20 of these defects per cm³ lower the mean conductivity by 51% in r²SCAN, 53% in HSE06 and 54% in PBEsol. So the methods roughly agree on the added resistivity, whose largest value is 1.43 times the smallest. Beside that of the In that it replaces, the guest's mean stiffness is 42% higher in r²SCAN, 40% higher in HSE06 and 43% higher in PBEsol. In every method the change of the bonds alone scatters more than that of mass. None of them has a resonance in the range that was searched.", "structure": {"host": {"cell_in_Å": {"r²SCAN": {"a": 5.947}, "HSE06": {"a": 5.922}, "PBEsol": {"a": 5.932}}, "sites_in_r²SCAN": [["In", "4a", 0.0, 0.0, 0.0], ["P", "4c", 0.25, 0.25, 0.25]], "starting_structure": "a measured one from the Crystallography Open Database"}, "the_guest's_place_in_r²SCAN_as_fractions_of_the_cell": [0.001, 0.001, 0.999], "nearby_atoms_in_r²SCAN_in_Å_from_the_guest_with_x_along_a_and_y_in_the_plane_of_a_and_b": [["Zr", 0.0, 0.0, 0.0], ["P", 1.46, 1.46, 1.47], ["P", -1.47, -1.47, 1.47], ["P", -1.47, 1.46, -1.46], ["P", 1.46, -1.47, -1.46], ["In", 2.99, 2.99, -0.01], ["In", 0.01, 2.99, -2.99], ["In", 2.99, 0.01, -2.99], ["In", -2.99, -2.99, -0.01], ["In", -3.0, -0.02, -2.99], ["In", 2.99, -0.02, 3.0], ["In", 0.01, -2.99, 2.99], ["In", 2.99, -3.0, 0.03], ["In", -0.03, -3.0, -2.99], ["In", -3.0, 2.99, 0.02], ["In", -2.99, 0.01, 2.99], ["In", -0.03, 2.99, 3.0]]}, "notes": {"on all the methods": ["These values are for this defect alone, spread at random, with no clusters or precipitates. The higher concentrations may be far more than the crystal can dissolve.", "A charged defect comes with free carriers or with other defects that balance its charge, and their own scattering is left out, as is any heat that carriers conduct. For a shallow dopant, the free carriers can scatter more than the dopant does.", "The charge's pull on the ions is included only within the supercell. In 16 tests in r²SCAN, carrying it on to 11 Å by Coulomb's law typically raised the added resistivity by about 10% (from −4 to +21%), so it's probably a little low here, unless other charges screen that pull. The rates at the lowest frequencies typically rose by half, and at most nearly threefold, while some others fell. In 56 more tests it moved the lowest resonance by over 10% in about a tenth, and at most by a factor of two.", "Spin–orbit coupling is left out.", "In r²SCAN, the added resistivity at 1e20 per cm³ changes by 1.6% without the finest mesh of wavevectors, by relaxation times, and by 4.6% if the second neighbours' own force constants come from the strain alone.", "The pure crystal's own force constants and scattering rates were calculated once beforehand, in 161 core-hours, which the runs below leave out.", "VASP prints its BRMIX warning once in a charged cell's first, rough run, since that starts from neutral atoms' density. That one is harmless."]}, "run_times": ["r²SCAN relaxation in VASP, 2 runs (64 to 216 atoms): 308 to 1,376 s each on 32 vCPUs (AMD EPYC, Intel Xeon).", "r²SCAN relaxation in VASP (64 atoms): 64 s on 16 vCPUs (AMD EPYC).", "r²SCAN force constants in VASP (64 atoms): 537 s on 16 vCPUs (AMD EPYC).", "the change in the force constants, and the supercell's stability, 4 runs: 2 s each on 4 vCPUs (AMD EPYC).", "r²SCAN force constants in VASP, 2 runs (216 atoms): 831 to 1,474 s each on 32 vCPUs (AMD EPYC, Intel Xeon).", "the T-matrix, and the Boltzmann equation in phono3py, 3 runs: 422 to 456 s each on 16 vCPUs (AMD EPYC).", "the scattering's phase shifts, for any resonances, 3 runs: 68 to 86 s each on 16 vCPUs (AMD EPYC).", "HSE06 relaxation in VASP (64 atoms): 482 s on 16 vCPUs (AMD EPYC).", "HSE06 force constants in VASP (64 atoms): 1,477 s on 16 vCPUs (AMD EPYC).", "PBEsol relaxation in VASP, 2 runs (64 atoms): 208 to 387 s each on 16 vCPUs (AMD EPYC).", "PBEsol force constants in VASP (64 atoms): 194 s on 16 vCPUs (AMD EPYC)."]}